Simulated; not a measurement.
{"formula": "V2O5", "space_group": "C2/m", "property": "point defect", "of": {"defect": "Si on V's site"}, "method": {"name": "HSE06 supercell at one k-point, with the atoms held where r²SCAN+rVV10 left them after a search in PBEsol, and corrected for its size", "program": "VASP 6.6.1, with our DFT code for the band gap and the permittivities, and pydefect 0.10.1 for the correction", "known_error": "Only two deep acceptors' levels were checked, which were 0.06 and 0.13 eV deeper than measured."}, "notes": ["Charges from +3 to −1 were calculated, in a supercell of 70 atoms whose images lie 10.4 Å apart. There, at one mean-value k-point, away from Γ, VASP relaxed 17 defect structures with PBEsol, and then, with r²SCAN+rVV10, the best at each charge that the defect held. A relaxation stops, often at its first step in the second functional, once it is predicted to gain under 4 meV more in the first or 8 meV in the second, and that gain is counted. One that runs out of steps may have up to 50 meV left. The size correction (after Kumagai and Oba) uses a static permittivity of 5 to 25 by axis.", "This Si has no valence electron left to give once the defect's charge is −1, so at +1 the further holes are on the host's atoms, some of which may have formed a new bond. Only the nearest neighbours are listed, so longer bonds may be left out.", "The remaining notes are on the crystal's structure and ground state.", "The gap in r²SCAN+rVV10 is typically 20 to 30% too narrow, by our tests."], "caution": "Some of these results are doubtful; see the notes after them.", "values": {"host_band_gap_eV": 3.14, "stable_charges": [2, 1, 0, -1], "transition_levels": [{"charges": "+2/+1", "above_valence_band_eV": 1.27, "below_conduction_band_eV": 1.86}, {"charges": "+1/0", "above_valence_band_eV": 1.77, "below_conduction_band_eV": 1.37}, {"charges": "0/-1", "above_valence_band_eV": 1.98, "below_conduction_band_eV": 1.16}]}, "structure": {"cell": {"a": 11.509, "b": 3.539, "c": 4.241, "beta": 90.38}, "sites": [["V", "4i", 0.1483, 0, 0.1091], ["O", "2a", 0, 0, 0], ["O", "4i", 0.1467, 0, 0.4811], ["O", "4i", 0.3186, 0, 0.9988]], "relaxed_in": "r²SCAN+rVV10", "starting_structure": "a calculated one from the Materials Project"}, "ground_state": {"method": "r²SCAN+rVV10", "program": "our DFT code", "energy_above_hull_meV_per_atom": 15, "magnetic_order": "none"}, "notes_on_the_results": {"notes": ["VASP then ran HSE06 on four of the defect's structures and on the perfect cell, with the atoms held. Those are the states that were stable in r²SCAN or might become so, and the hybrid hasn't tested any other charge. The valence-band top is the perfect cell's highest level, moved by r²SCAN's step from its k-point to the true top, and the gap of 3.1 eV is HSE06's by our DFT code.", "As the Fermi level rises through the gap, the defect's charge goes from +2 to +1, then 0, then −1. (+2/+1) lies 1.27 eV above the valence-band top and 1.86 eV below the conduction-band bottom. (+1/0) lies 1.77 eV above the valence-band top and 1.37 eV below the conduction-band bottom. (0/−1) lies 1.98 eV above the valence-band top and 1.16 eV below the conduction-band bottom.", "Counting from the valence-band top, the study from r²SCAN+rVV10's energies, in the same gap, has (+2/+1) at 1.12 eV; (+1/0) at 1.53 eV; (0/−1) at 1.80 eV.", "At a charge of −1, it has 5 O at 1.59 to 1.81 Å, where V had 4 O at 1.58 to 1.87 Å, and lies 0.3 Å off the site. At a charge of 0, with one unpaired electron and 82% of the atoms' spin on one O, it has 5 O at 1.67 to 1.76 Å, where V had 4 O at 1.58 to 1.87 Å. At a charge of +1, it has 6 O at 1.73 to 1.79 Å, where V had 4 O at 1.58 to 1.87 Å, and lies 0.7 Å off the site, and one O atom has moved 1.1 Å off its site. At a charge of +2, with one unpaired electron and 91% of the atoms' spin on two O, it has 6 O at 1.70 to 1.94 Å, where V had 4 O at 1.58 to 1.87 Å, and lies 0.9 Å off the site, and one O atom has moved 1.1 Å off its site.", "At a charge of +2, HSE06 leaves a force of 1.5 eV/Å, net of any in the perfect cell, on an atom, so that state might gain up to some tenths of an eV by relaxing.", "The charge 0 is stable by only 0.10 eV, which is within this method's error, so it may not be stable at all. In such a compound of V, HSE06's gap may be too wide as well as too narrow, and the levels' depths err with it.", "The remaining notes are on the crystal's structure and ground state.", "The crystal's relaxation began in space group P-1 with 14 atoms in the primitive cell, and ended within 0.03 Å of the higher symmetry of space group C2/m.", "The crystal lies 15 meV per atom above another structure of this formula, one from our own calculations in space group P4/n."]}, "run_times": {"this_property": ["Our DFT code, r²SCAN single point, 2 runs (7 atoms): 4 s (120 k-points) and 8 s (480 k-points) on 4 vCPUs (AMD EPYC).", "Our DFT code, r²SCAN single point with band energies, 3 runs (7 atoms): from 4 s (192 k-points, bands at 4 k-points) to 7 s (120 k-points, bands at 165 k-points) on 4 vCPUs, summing to 16 s.", "Our DFT code, HSE06 single point with band energies (7 atoms, 120 k-points, bands at 3 k-points): 30 s on 16 vCPUs (AMD EPYC).", "Our DFT code, r²SCAN DFPT Γ-point phonons, permittivity and Born charges with their ground state (7 atoms, 200 k-points, further k-points of its own for the field's response): 40 s on 4 vCPUs (Intel Xeon 6975P-C).", "pydefect, finite-size charge corrections, 21 runs: 2 to 3 s each on 4 vCPUs, summing to 43 s.", "Its runs, timed or not, include those on the perfect crystal, and the semilocal search for the defect's structures."]}}